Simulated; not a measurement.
{"material": "amorphous Ti₄₃Nb₃₆Ta₂₁ oxide", "family": "optical oxide films and glasses", "design": {"base": "Ti", "second": "Ta", "second_percent": 21, "third": "Nb", "third_percent": 36, "fourth": null, "fourth_percent": 0}, "nominal_atomic_percent": {"Nb": 10.96, "O": 69.56, "Ta": 6.39, "Ti": 13.09}, "method": "The learned potential PET-MAD-S 1.6 cooled 6 melts of about 101 atoms (starting temperature 3200 to 3800 K) at 69 to 84 K/ps, with its pressure corrected to DFT's, to 45% of their starting temperature, and then to 300 K in a few ps. r²SCAN+rVV10 then relaxed each glass's atoms and volume at 0 K. Springs kept the hot anions from pairing. So fast a quench leaves more disorder than a real glass has, and the composition may really crystallise or unmix. VASP then calculated the cells in r²SCAN+rVV10 at one k-point, without spin. A cell counts as relaxed if no force is over 0.15 eV/Å. A learned potential proposes how the ions follow a strain or a field, and directions in which it slides are pinned. That can leave one cell's modulus a fifth too high. The moduli are Voigt's averages, an upper bound. Neighbours are counted within 1.32 times the cation's usual distance to its three nearest anions, and their means are over the cations. The mean bond length averages each kind of bond's median. The formation energy is from the elements' crystals and molecules, whose runs had their own cutoff and k-meshes, with no correction. The electrons' responses are plain r²SCAN's. The spectrum is of independent electrons on a finer mesh, with the empty bands raised by HSE06's shift. Tauc's line is fitted where α is 30,000 to 200,000 per cm, and no gap is given where it ends well below the cells' lowest transitions. The index is at 633 nm, from ε∞ in a finite field, with that spectrum's dispersion.", "check_against_measurements": {"summary": "Against measurements on dense films and bulk glasses of oxides and oxynitrides, this method's mean error, and its root-mean-square error in a change, were: density 1% low and 5% (45 cases); Young's modulus 18% low and 21% (29 cases); index 1% high and 3% (34 cases); dielectric constant κ 3% low and 37% (76 cases); Tauc gap 13% low and 23% (31 cases, and 1 with no value). Over amorphous materials of all sorts, they were 1% high and 2% for 50 bond lengths, and 1% high and 13% for 53 coordination numbers. No formation energy or thermal conductivity was compared.", "properties": {"density": {"bar": "met", "least_change_taken_as_resolved": "12%"}, "Young's modulus": {"bar": "missed, with an error in a change of 21% (23% among films), against a bar of 11% and 64% for predicting no change", "least_change_taken_as_resolved": "26%"}, "refractive index": {"bar": "missed, with an error in a change of 4.1% among films, against a bar of 3.5% and 19% for predicting no change", "least_change_taken_as_resolved": "7%"}, "dielectric constant κ": {"bar": "missed, with an error in a change of 37% (45% among films), against a bar of 15% and 90% for predicting no change", "least_change_taken_as_resolved": "57%"}, "Tauc gap": {"bar": "missed, with an error in a change of 23%, against a bar of 9% and 39% for predicting no change", "least_change_taken_as_resolved": "26%"}, "mean bond length": {"bar": "missed, with an error in a change of 2.7% among films, against a bar of 2% and 22% for predicting no change", "least_change_taken_as_resolved": "4%"}, "mean coordination number": {"bar": "missed, with an error in a change of 13% (15% among films), against a bar of 10% and 69% for predicting no change", "least_change_taken_as_resolved": "17%"}}}, "density_g_per_cm3": {"mean": 5.075, "standard_error": 0.047, "cells": 6}, "youngs_modulus_gpa": {"mean": 103.189, "standard_error": 3.828, "cells": 6}, "refractive_index": {"mean": 2.283, "standard_error": 0.013, "cells": 4}, "static_dielectric_constant": {"mean": 26.797, "standard_error": 1.042, "cells": 4}, "tauc_gap_ev": {"mean": 4.139, "standard_error": 0.008, "cells": 4}, "mean_coordination": {"mean": 5.724, "standard_error": 0.031, "cells": 6}, "mean_bond_length_angstrom": {"mean": 1.961, "standard_error": 0.005, "cells": 6}, "formation_energy_ev_per_atom": {"mean": -3.062, "standard_error": 0.006, "cells": 6}, "reuss_lower_bound_on_youngs_modulus_gpa": 93.545, "neighbours": {"Nb": {"O": {"number": 5.881, "median_distance_angstrom": 1.988}}, "O": {"Nb": {"number": 0.931, "median_distance_angstrom": 1.988}, "Ta": {"number": 0.548, "median_distance_angstrom": 1.975}, "Ti": {"number": 1.024, "median_distance_angstrom": 1.927}}, "Ta": {"O": {"number": 5.949, "median_distance_angstrom": 1.975}}, "Ti": {"O": {"number": 5.481, "median_distance_angstrom": 1.927}}}, "spectrum": {"note": "Near and below the gap it includes the defect states that so fast a quench leaves.", "photon_energy_ev": [3.1, 3.6, 4.1, 4.6, 5.1, 5.6, 6.1, 6.6, 7.1], "epsilon_2": [0.0, 0.0, 0.029, 1.048, 3.794, 6.023, 6.422, 6.224, 5.74]}, "notes_on_the_results": {"remarks": ["HSE06's highest filled and lowest empty levels at Γ, which may be a defect's, lie 4.11, 4.07, 4.12, 4.22 eV apart in the cells. It puts the six levels on each side of the gap 1.13 eV further apart, on average, than r²SCAN does.", "Tauc's line is fitted to the cells' mean r²SCAN spectrum of independent electrons, raised by that much, where α is 30,000 to 200,000 cm⁻¹. α first reaches 10,000 cm⁻¹ at 4.25 eV and 100,000 cm⁻¹ at 4.65 eV.", "The cells' own indices are 2.278, 2.265, 2.322, 2.267, and those cells' mean density is 5.083 g/cm³."]}, "run_times": ["melt and quench on the learned potential PET-MAD-S 1.6 (with VASP's single points, to correct its pressure), 6 runs (98 to 102 atoms): 7,717 to 8,661 s each on 4 vCPUs (AMD EPYC).", "r²SCAN+rVV10 relaxation in VASP, 6 runs (98 to 102 atoms): 540 to 2,087 s each on 16 vCPUs (AMD EPYC, Intel Xeon).", "r²SCAN response to a field in VASP, 4 runs (98 to 102 atoms): 1,986 to 4,086 s each on 16 vCPUs (AMD EPYC, Intel Xeon).", "r²SCAN+rVV10 force constants in VASP, 4 runs (98 to 102 atoms): 888 to 1,403 s each on 16 vCPUs (AMD EPYC, Intel Xeon).", "r²SCAN+rVV10 elastic constants in VASP, 6 runs (98 to 102 atoms): 1,134 to 2,050 s each on 16 vCPUs (AMD EPYC, Intel Xeon).", "HSE06 levels in VASP, 4 runs (98 to 102 atoms): 273 to 511 s each on 16 vCPUs (AMD EPYC, Intel Xeon).", "r²SCAN optical spectrum in VASP, 4 runs (98 to 102 atoms): 686 to 863 s each on 16 vCPUs (AMD EPYC, Intel Xeon).", "r²SCAN response to a field in VASP (again, by damped steps, as the Born charges had missed their sum rule), 2 runs (98 to 102 atoms): 2,943 to 4,467 s each on 16 vCPUs (Intel Xeon)."]}